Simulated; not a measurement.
{"formula": "Ca3OsN3", "space_group": "Cmcm", "property": "magnetic ground state among collinear orders", "method": {"name": "r²SCAN", "program": "dft", "known_error": "On metals with no moment on V to Ni or in an f shell in our tests, it told rightly whether a magnet has a net moment or is an antiferromagnet in 4 of 7, gave moments to 7 of 18 that have no magnetic order, and made weak magnets' moments several times too large. Its competing phases and elements may have used any of our builds. Put on one zero, their energies agreed within 0.13 meV per atom in nine of ten, but about one magnetic run in fifty ended in another state."}, "notes": ["The moments are spins alone, and a site's is that within a sphere whose radius is about 0.4 of its atom's shortest bond.", "A label such as N2 counts that element's sites, in the structure's order.", "The values with spin–orbit coupling rest on a further run, with no atom moved and the spins started along c. All the others leave it out.", "r²SCAN can give a metal moments that are too large, or that the real one lacks, and can choose the wrong order."], "caution": "Some of these results are doubtful; see the notes after them.", "values": {"magnetic_order": "antiferromagnetic", "kind_of_order_is_decided_in_this_method": true, "net_moment_μB_per_formula_unit": 0.0, "site_moments_μB": {"Os": [0.28, -0.28], "N2": [0.12, -0.12]}, "with_spin_orbit": {"sizes_of_spin_moments_μB": {"Os": 0.27}}, "without_it_on_the_same_k_points": {"sizes_of_spin_moments_μB": {"Os": 0.28}}, "list_of_orders": [{"order": "the ground state's order (spins opposed in all of the Os–Os pairs at 4.66 Å, all at 5.08 Å and none at 6.68 Å)", "energy_meV_per_magnetic_atom": -33}, {"order": "spins opposed in all of the Os–Os pairs at 4.66 Å, half at 5.08 Å and half at 6.68 Å", "energy_meV_per_magnetic_atom": -31}, {"order": "spins opposed in half of the Os–Os pairs at 4.66 Å, half at 5.08 Å and half at 6.68 Å", "energy_meV_per_magnetic_atom": -19.5}, {"order": "spins opposed in half of the Os–Os pairs at 4.66 Å, half at 5.08 Å and none at 6.68 Å", "energy_meV_per_magnetic_atom": -19.3}, {"order": "parallel spins", "energy_meV_per_magnetic_atom": 0}]}, "structure": {"cell": {"a": 8.514, "b": 10.297, "c": 4.99}, "sites": [["Ca", "4c", 0, 0.1061, 0.25], ["Ca", "8g", 0.2134, 0.3834, 0.25], ["Os", "4c", 0, 0.6905, 0.25], ["N", "4c", 0, 0.8769, 0.25], ["N", "8g", 0.2049, 0.6238, 0.25]], "relaxed_in": "r²SCAN", "starting_structure": "a calculated one from the Open Quantum Materials Database"}, "ground_state": {"method": "r²SCAN", "program": "dft", "energy_above_hull_meV_per_atom": 0}, "notes_on_the_results": {"notes": ["By their coarse meshes of k-points, the list's energies can be several meV off.", "Learned potentials relaxed some other structures of this formula and put them higher, and DFT didn't calculate them, so one may still be lower.", "Spins are opposed in all of the Os–Os pairs at 4.65 Å and in none at 4.99 Å. The spins form alternating (110) layers, 2.5 to 4.1 Å apart.", "This is the lowest state found from ten collinear starts. The list's distances and energies, per Os, are from rougher runs with fewer k-points, on the structure relaxed from parallel spins. With the two compared states relaxed and with the full k-points, this state lies 33 meV per Os below parallel spins. The list leaves out further states, from −17.0 up."]}}